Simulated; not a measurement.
{"formula": "CuAgSb", "space_group": "I4/mmm", "property": "optical response and colour of a metal", "method": {"name": "r²SCAN", "program": "dft", "known_error": "In our tests on 21 metals, its reflectance near 633 nm missed the measured one by 4 percentage points in the median, but by 19 to 28 in copper, TiN and AuAl₂, and in an earlier test by 38 in VN."}, "notes": ["The spectrum is that of independent particles, without local fields or spin–orbit coupling. The free electrons' damping isn't calculated, but taken as 0.1 eV. The transitions between bands are smeared by 0.1 eV, and their lifetimes, which would smooth peaks and dips, are left out.", "A reflectance is a flat surface's at normal incidence, and the colour is that of its mirror reflection in daylight. They and ε are means over polarisations. The film is free-standing and has that mean ε, and the sunlight is AM1.5G. The sphere is far smaller than the wavelength, and a value for a range is a mean over photon energy.", "r²SCAN puts the filled d bands of Cu and Ag too high, so any transitions from them begin too low, in a true metal by some tenths of an eV.", "The lowest plasmon is taken as the first energy at which ε₁ rises through zero with an ε₂ under 2, or under 5 if that zero is sharp. The strongest peak of energy loss can lie far higher. Over 8 eV ε₁ often grazes zero, so the plasmon can be many eV wide, and another zero could have counted. Its energy hasn't been tested against measurement."], "values": {"unscreened_plasma_energy_of_free_electrons_eV": 5.94, "least_unscreened_plasma_energy_over_polarisations_eV": 5.06, "polarisation_of_plasmon_and_onset": "across c", "lowest_plasmon_eV": 13.74, "interband_onset_eV": null, "reflectance_percent": {"450 nm": 53, "550 nm": 53, "633 nm": 56, "650 nm": 56}, "permittivity_at_633_nm": {"ε1": -3.7, "ε2": 16}, "interband_ε2": {"0.5 eV": 44, "0.75 eV": 55, "1 eV": 29, "1.25 eV": 19, "1.5 eV": 15, "2 eV": 16, "3 eV": 13, "5 eV": 6.0}, "plasmonic_quality_−ε1/ε2_at_633_nm": 0.23, "colour_CIELAB": {"L*": 78, "a*": 1, "b*": 0, "C*": 1}, "sunlight_absorbed_by_an_opaque_piece_percent": 35, "daylight_through_a_10_nm_film_percent": 27, "width_of_hyperbolic_range_eV": 0.0, "absorption_of_a_small_sphere_in_water_um2_per_um3": {"400 to 700 nm": 18, "700 to 1350 nm": 5.6}, "mean_interband_ε2_from_800_to_2500_nm": 32}, "structure": {"cell": {"a": 4.236, "c": 12.622}, "sites": [["Cu", "4c", 0, 0.5, 0], ["Ag", "4e", 0, 0, 0.1336], ["Sb", "4e", 0, 0, 0.3616]], "relaxed_in": "r²SCAN", "starting_structure": "a calculated one from the Alexandria database"}, "ground_state": {"method": "r²SCAN", "program": "dft", "energy_above_hull_meV_per_atom": 74, "magnetic_order": "none"}, "notes_on_the_results": {"notes": ["The free electrons' plasma energy is 5.94 eV (6.3 across c and 5.1 along c). The plasmon is given for light polarised across c, where the crystal conducts best. With the transitions between bands, the lowest plasmon lies at 13.74 eV, where that polarisation's ε₁ rises through zero and ε₂, with the free electrons' part, is 0.90.", "For light polarised across c, the ε₂ of the transitions between bands is already over 1 at 0.3 eV, the lowest energy that is looked at, so no onset is given. A clear window, in which it stays under 1 just above the plasmon, is looked for only where the plasmon lies under 5 eV.", "The absorption of a small sphere of it in water has no strong, clear peak between 0.5 and 5 eV, but rises to 87 μm² per μm³ by 5 eV. The sphere's plasmon needs ε₁ near −3.5 and a small ε₂."]}, "run_times": {"this_property": ["r²SCAN single point with independent-particle optics (6 atoms, 512 k-points, 89 bands, k·p interpolation between the k-points): 74 s on 4 vCPUs (Intel Xeon)."]}}